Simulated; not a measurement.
{"material": "ErSb on 6H-SiC(000-1)", "family": "contacts to silicon carbide", "design": {"semiconductor": "6H-SiC", "face": "(000-1)", "contact": "ErSb"}, "name": "ErSb on 6H-SiC(000-1)", "semiconductor": "6H-SiC", "semiconductor_face": "(000-1)", "contact": "ErSb", "contact_structure": "rock salt", "contact_space_group": "Fm-3m", "spin": "none, so any magnetic order is left out", "terminating_element": null, "segregated_element": null, "method": "Periodic cells of alternating semiconductor and contact, each with two interfaces and its own orientation of the contact, which takes the strain. The learned potential PET-MAD chose each cell's endings and arrangement. Our DFT code then relaxed all but the semiconductor's middle in r²SCAN (PAW, 480 eV). A barrier joins r²SCAN's Fermi level to the bulk's HSE06 band edges through the electrostatic potential in that middle, with spin–orbit coupling in the valence edge. It is the named face's, and the interface energy is the mean of that face's and the opposite one's. The interface energy is against the bulk semiconductor and the strained contact, whose strain energy is the learned potential's, at the chemical potentials given, which are in the middle of any range that is left free, and against the pure element for any added atoms. That with no reservoir has each cell at the potentials that favour it least, of those that the two crystals allow. A relaxation has settled once its forces are under 0.12 eV/Å and the next step promises under 0.03 eV, or once they are under 0.35 eV/Å and two steps have gained under 0.03 eV.", "check_against_measurements": {"summary": "This method failed its comparison with measurements on such contacts. Against 8 published barriers of cleanly laid or reacted contacts on bare 6H-SiC, it was 0.39 eV off (root mean square), and 0.18 eV too high on average. Seven more, on oxygen-covered 3C-SiC, were 0.71 eV too low. Over all 15, the difference between two contacts was 0.51 eV off, which is worse than the 0.41 eV of predicting none, and had the right sign in only 12 of 23 pairs that differ by 0.2 eV or more. Most compounds, and interface energies, are unchecked. The calculated gaps are 0.11 to 0.14 eV under the measured ones in Hara's thesis (Kyoto University). So these values are this method's, and aren't known to be a real contact's.", "properties": {}}, "known_limit": "Where our DFT code holds a lanthanide's 4f shell in the core, it uses pslibrary's PAW files with an added f projector. That projector was set by agreement with VASP, so a repeat in VASP isn't wholly independent.", "notes": ["on this polar face the barrier is rough, as the potential's slope in the semiconductor's middle is followed in a straight line to the face", "the 4f electrons of Er are held in the core, as for a trivalent atom", "every interface is clean and at 0 K; the search lets the outer 3 to 4 Å of each crystal mix, which for a reactive metal can take up most or all of the contact, as that may be only 11 Å thick", "the search is short and can miss the lowest arrangement, and the barriers have no image lowering or band bending", "the k-mesh is shifted to leave out the zone's centre, so states at a band's very edge aren't sampled; a negative barrier means that the Fermi level lies in the band, and its size is rough", "VASP supplied the band edges' small steps from the k-mesh to the true extrema, and the spin–orbit shift", "the learned potential was given Y in place of Er", "the search could add or remove outer atoms, so the element that meets the contact needn't be the one that usually ends this face"], "electron_barrier_eV": 1.82, "hole_barrier_eV": 1.09, "hse06_band_gap_eV": 2.91, "interface_energy_J_per_m2": 1.65, "interface_energy_with_no_reservoir_J_per_m2": 2.4, "values_are": "means over the cells", "cells_without_a_result": 0, "barrier_standard_error_eV": 0.25, "barrier_standard_error_is": "from these cells' scatter", "chemical_potentials_against_the_elements_eV": {"Si": -0.36, "C": -0.36, "Er": -1.34, "Sb": -1.34}, "cells": [{"contact_face": "(111)", "contact_strains_percent": [6.4, 6.4], "area_angstrom2": 73.8, "formula": "C81Er21Sb16Si82", "electron_barrier_eV": 1.57, "hole_barrier_eV": 1.34, "interface_energy_J_per_m2": 1.75, "rough_electron_barrier_at_the_opposite_face_eV": 1.03, "k_mesh": [4, 4, 1], "largest_force_eV_per_angstrom": 0.092, "relaxation_settled": true, "thickest_mixed_layer_angstrom": 0.0, "contact_atoms": 37, "contact_atoms_over_3.6_angstrom_from_the_semiconductors": 27, "structure_from_the_learned_potential": {"lattice_angstrom": [[9.23, 0.0, 0.0], [4.615, 7.993, 0.0], [3.106, 2.931, 38.996]], "species": ["Sb", "Sb", "Sb", "Sb", "Er", "Er", "Er", "Er", "Si", "Si", "Si", "Si", "Si", "Si", "Si", "Si", "Si", "Si", "C", "C", "C", "C", "C", "C", "C", "C", "C", "Si", "Si", "Si", "Si", "Si", "Si", "Si", "Si", "Si", "C", "C", "C", "C", "C", "C", "C", "C", "C", "Si", "Si", "Si", "Si", "Si", "Si", "Si", "Si", "Si", "C", "C", "C", "C", "C", "C", "C", "C", "C", "Si", "Si", "Si", "Si", "Si", "Si", "Si", "Si", "Si", "C", "C", "C", "C", "C", "C", "C", "C", "C", "Si", "Si", "Si", "Si", "Si", "Si", "Si", "Si", "Si", "C", "C", "C", "C", "C", "C", "C", "C", "C", "Si", "Si", "Si", "Si", "Si", "Si", "Si", "Si", "Si", "C", "C", "C", "C", "C", "C", "C", "C", "C", "Si", "Si", "Si", "Si", "Si", "Si", "Si", "Si", "Si", "C", "C", "C", "C", "C", "C", "C", "C", "C", "Si", "Si", "Si", "Si", "Si", "Si", "Si", "Si", "Si", "C", "C", "C", "C", "C", "C", "C", "C", "C", "Si", "Si", "Si", "Si", "Si", "Si", "Si", "Si", "Si", "C", "C", "C", "C", "C", "C", "C", "C", "C", "Er", "Er", "Er", "Er", "Er", "Sb", "Sb", "Sb", "Sb", "Er", "Er", "Er", "Er", "Sb", "Sb", "Sb", "Sb", "Er", "Er", "Er", "Er", "Sb", "Sb", "Sb", "Sb", "Er", "Er", "Er", "Er"], "cartesian_positions_angstrom": [[10.004, 6.842, -14.696], [5.353, 6.84, -14.693], [3.065, 2.96, -14.648], [7.687, 2.887, -14.333], [7.682, 5.836, -12.889], [12.292, 5.676, -12.918], [4.889, 1.276, -12.83], [1.252, 1.27, -12.828], [7.685, 0.945, -12.203], [9.23, 7.101, -10.479], [6.152, 7.101, -10.474], [3.077, 1.821, -10.473], [10.775, 4.426, -10.464], [4.604, 4.429, -10.464], [7.691, 4.428, -10.421], [9.142, 1.783, -10.274], [6.239, 1.782, -10.274], [12.307, 7.112, -10.278], [4.637, 0.901, -9.841], [1.517, 0.901, -9.843], [7.692, 6.235, -9.805], [10.75, 6.21, -9.774], [4.633, 6.212, -9.771], [3.075, 3.56, -9.765], [6.156, 3.56, -9.761], [9.224, 3.56, -9.758], [7.692, 0.86, -9.589], [7.692, 6.221, -7.904], [4.621, 0.896, -7.897], [1.533, 0.895, -7.898], [3.077, 3.557, -7.887], [10.761, 6.212, -7.875], [4.622, 6.212, -7.873], [6.154, 3.558, -7.864], [9.229, 3.558, -7.864], [7.692, 0.88, -7.749], [3.077, 0.01, -7.296], [9.222, 5.333, -7.261], [6.162, 5.334, -7.261], [4.614, 2.664, -7.262], [1.54, 2.664, -7.263], [3.077, 5.332, -7.257], [10.748, 7.983, -7.234], [4.636, 7.984, -7.234], [7.692, 2.677, -7.227], [0.013, -0.006, -5.337], [1.54, 2.664, -5.357], [3.078, 5.33, -5.356], [3.078, 0.004, -5.368], [4.615, 2.664, -5.357], [6.157, 5.331, -5.355], [6.143, -0.006, -5.338], [7.693, 2.673, -5.335], [9.229, 5.332, -5.355], [7.692, 0.886, -4.724], [9.234, 3.556, -4.722], [10.768, 6.213, -4.721], [1.545, 0.89, -4.724], [3.077, 3.552, -4.728], [4.617, 6.213, -4.721], [4.61, 0.889, -4.724], [6.151, 3.555, -4.722], [7.692, 6.223, -4.73], [7.692, 0.888, -2.831], [9.23, 3.553, -2.831], [10.768, 6.217, -2.831], [1.538, 0.888, -2.831], [3.077, 3.553, -2.831], [4.615, 6.217, -2.831], [4.615, 0.888, -2.831], [6.153, 3.553, -2.831], [7.692, 6.217, -2.831], [6.153, 1.776, -2.204], [7.692, 4.441, -2.204], [9.23, 7.105, -2.204], [9.23, 1.776, -2.204], [10.768, 4.441, -2.204], [12.307, 7.105, -2.204], [3.077, 1.776, -2.204], [4.615, 4.441, -2.204], [6.153, 7.105, -2.204], [6.153, 1.776, -0.317], [7.692, 4.441, -0.317], [9.23, 7.105, -0.317], [9.23, 1.776, -0.317], [10.768, 4.441, -0.317], [12.307, 7.105, -0.317], [3.077, 1.776, -0.317], [4.615, 4.441, -0.317], [6.153, 7.105, -0.317], [0.0, 0.0, 0.307], [1.538, 2.664, 0.307], [3.077, 5.329, 0.307], [3.077, 0.0, 0.307], [4.615, 2.664, 0.307], [6.153, 5.329, 0.307], [6.153, 0.0, 0.307], [7.692, 2.664, 0.307], [9.23, 5.329, 0.307], [0.0, 0.0, 2.2], [1.538, 2.664, 2.2], [3.077, 5.329, 2.2], [3.077, 0.0, 2.2], [4.615, 2.664, 2.2], [6.153, 5.329, 2.2], [6.153, 0.0, 2.2], [7.692, 2.664, 2.2], [9.23, 5.329, 2.2], [6.153, 1.776, 2.831], [7.692, 4.441, 2.831], [9.23, 7.105, 2.831], [9.23, 1.776, 2.831], [10.768, 4.441, 2.831], [12.307, 7.105, 2.831], [3.077, 1.776, 2.831], [4.615, 4.441, 2.831], [6.153, 7.105, 2.831], [6.153, 1.776, 4.724], [7.689, 4.439, 4.722], [9.229, 7.102, 4.724], [9.229, 1.775, 4.716], [10.768, 4.441, 4.719], [12.308, 7.103, 4.724], [3.078, 1.776, 4.716], [4.618, 4.439, 4.722], [6.153, 7.097, 4.722], [7.695, 0.89, 5.345], [9.226, 3.553, 5.342], [10.769, 6.213, 5.348], [1.539, 0.882, 5.331], [3.08, 3.554, 5.343], [4.616, 6.209, 5.358], [4.611, 0.889, 5.346], [6.154, 3.553, 5.362], [7.691, 6.21, 5.358], [1.538, 0.87, 7.207], [9.221, 3.56, 7.227], [3.085, 3.559, 7.228], [7.693, 0.886, 7.233], [10.768, 6.218, 7.238], [4.612, 0.886, 7.234], [4.613, 6.204, 7.254], [7.693, 6.203, 7.254], [6.153, 3.557, 7.258], [1.538, 2.657, 7.79], [6.153, 0.004, 7.822], [4.621, 7.981, 7.844], [7.684, 7.981, 7.844], [7.692, 2.668, 7.869], [4.614, 2.668, 7.871], [9.239, 5.324, 7.879], [12.297, 5.325, 7.879], [6.153, 5.327, 7.906], [10.769, 2.667, 9.643], [6.154, 0.026, 9.722], [0.034, 0.004, 9.736], [3.044, 0.003, 9.737], [7.701, 2.6, 9.771], [4.606, 2.6, 9.773], [9.297, 5.343, 9.796], [12.24, 5.345, 9.796], [6.153, 5.368, 9.83], [7.706, 0.855, 10.346], [4.601, 0.854, 10.346], [1.538, 0.906, 10.384], [9.276, 3.519, 10.417], [3.032, 3.52, 10.419], [10.768, 6.312, 10.44], [7.737, 6.197, 10.464], [4.57, 6.198, 10.464], [6.154, 3.547, 10.495], [4.479, 4.221, 12.136], [7.829, 4.213, 12.134], [8.972, 7.424, 12.186], [12.587, 7.432, 12.193], [1.546, 2.316, 12.341], [10.788, 5.564, 14.004], [6.165, 5.947, 14.098], [3.924, 1.83, 14.182], [8.404, 1.83, 14.185], [6.167, 0.454, 15.875], [8.472, 4.469, 15.924], [1.554, 0.488, 15.881], [3.875, 4.467, 15.929], [13.085, 7.14, 17.55], [10.784, 3.147, 17.586], [8.48, 7.14, 17.549], [6.172, 3.116, 17.587], [3.831, 1.774, 19.311], [6.171, 5.84, 19.295], [8.513, 1.773, 19.311], [10.787, 5.814, 19.291], [6.169, 0.466, 21.007], [8.482, 4.475, 20.986], [1.556, 0.468, 21.046], [3.86, 4.474, 20.986], [10.788, 3.259, 22.733], [13.014, 7.063, 22.744], [6.175, 3.166, 22.684], [8.564, 7.059, 22.749]]}, "structure_relaxed_in_r2scan": {"lattice_angstrom": [[9.23, 0.0, 0.0], [4.615, 7.993, 0.0], [3.106, 3.133, 38.731]], "species": ["Sb", "Sb", "Sb", "Sb", "Er", "Er", "Er", "Er", "Si", "Si", "Si", "Si", "Si", "Si", "Si", "Si", "Si", "Si", "C", "C", "C", "C", "C", "C", "C", "C", "C", "Si", "Si", "Si", "Si", "Si", "Si", "Si", "Si", "Si", "C", "C", "C", "C", "C", "C", "C", "C", "C", "Si", "Si", "Si", "Si", "Si", "Si", "Si", "Si", "Si", "C", "C", "C", "C", "C", "C", "C", "C", "C", "Si", "Si", "Si", "Si", "Si", "Si", "Si", "Si", "Si", "C", "C", "C", "C", "C", "C", "C", "C", "C", "Si", "Si", "Si", "Si", "Si", "Si", "Si", "Si", "Si", "C", "C", "C", "C", "C", "C", "C", "C", "C", "Si", "Si", "Si", "Si", "Si", "Si", "Si", "Si", "Si", "C", "C", "C", "C", "C", "C", "C", "C", "C", "Si", "Si", "Si", "Si", "Si", "Si", "Si", "Si", "Si", "C", "C", "C", "C", "C", "C", "C", "C", "C", "Si", "Si", "Si", "Si", "Si", "Si", "Si", "Si", "Si", "C", "C", "C", "C", "C", "C", "C", "C", "C", "Si", "Si", "Si", "Si", "Si", "Si", "Si", "Si", "Si", "C", "C", "C", "C", "C", "C", "C", "C", "C", "Er", "Er", "Er", "Er", "Er", "Sb", "Sb", "Sb", "Sb", "Er", "Er", "Er", "Er", "Sb", "Sb", "Sb", "Sb", "Er", "Er", "Er", "Er", "Sb", "Sb", "Sb", "Sb", "Er", "Er", "Er", "Er"], "cartesian_positions_angstrom": [[10.024, 6.67, -14.588], [5.338, 6.679, -14.585], [3.068, 2.666, -14.593], [7.676, 2.71, -14.381], [7.681, 5.818, -12.784], [12.278, 5.257, -12.961], [4.842, 1.045, -12.705], [1.308, 1.026, -12.695], [7.692, 1.305, -12.183], [9.209, 7.088, -10.47], [6.172, 7.083, -10.469], [3.076, 1.823, -10.462], [10.786, 4.425, -10.522], [4.594, 4.426, -10.526], [7.688, 4.407, -10.432], [9.153, 1.816, -10.242], [6.232, 1.814, -10.24], [12.311, 7.139, -10.287], [4.637, 0.904, -9.854], [1.516, 0.902, -9.854], [7.692, 6.22, -9.766], [10.759, 6.228, -9.794], [4.626, 6.225, -9.788], [3.075, 3.553, -9.747], [6.144, 3.572, -9.737], [9.235, 3.575, -9.739], [7.693, 0.87, -9.586], [7.692, 6.218, -7.897], [4.621, 0.903, -7.897], [1.531, 0.902, -7.898], [3.076, 3.556, -7.89], [10.767, 6.22, -7.887], [4.617, 6.218, -7.884], [6.146, 3.566, -7.86], [9.235, 3.567, -7.861], [7.692, 0.888, -7.743], [3.076, 0.014, -7.294], [9.23, 5.341, -7.252], [6.154, 5.34, -7.251], [4.613, 2.666, -7.248], [1.538, 2.665, -7.25], [3.076, 5.336, -7.256], [10.75, 7.991, -7.232], [4.633, 7.99, -7.23], [7.691, 2.683, -7.218], [0.011, -0.002, -5.34], [1.539, 2.666, -5.356], [3.076, 5.332, -5.358], [3.076, 0.008, -5.368], [4.612, 2.666, -5.355], [6.152, 5.334, -5.354], [6.141, -0.002, -5.34], [7.691, 2.678, -5.335], [9.231, 5.335, -5.355], [7.691, 0.889, -4.723], [9.234, 3.558, -4.719], [10.768, 6.218, -4.719], [1.543, 0.891, -4.721], [3.076, 3.556, -4.724], [4.615, 6.217, -4.719], [4.61, 0.891, -4.721], [6.149, 3.558, -4.718], [7.692, 6.225, -4.731], [7.692, 0.888, -2.831], [9.23, 3.553, -2.831], [10.768, 6.217, -2.831], [1.538, 0.888, -2.831], [3.077, 3.553, -2.831], [4.615, 6.217, -2.831], [4.615, 0.888, -2.831], [6.153, 3.553, -2.831], [7.692, 6.217, -2.831], [6.153, 1.776, -2.204], [7.692, 4.441, -2.204], [9.23, 7.105, -2.204], [9.23, 1.776, -2.204], [10.768, 4.441, -2.204], [12.307, 7.105, -2.204], [3.077, 1.776, -2.204], [4.615, 4.441, -2.204], [6.153, 7.105, -2.204], [6.153, 1.776, -0.317], [7.692, 4.441, -0.317], [9.23, 7.105, -0.317], [9.23, 1.776, -0.317], [10.768, 4.441, -0.317], [12.307, 7.105, -0.317], [3.077, 1.776, -0.317], [4.615, 4.441, -0.317], [6.153, 7.105, -0.317], [0.0, 0.0, 0.307], [1.538, 2.664, 0.307], [3.077, 5.329, 0.307], [3.077, 0.0, 0.307], [4.615, 2.664, 0.307], [6.153, 5.329, 0.307], [6.153, 0.0, 0.307], [7.692, 2.664, 0.307], [9.23, 5.329, 0.307], [0.0, 0.0, 2.2], [1.538, 2.664, 2.2], [3.077, 5.329, 2.2], [3.077, 0.0, 2.2], [4.615, 2.664, 2.2], [6.153, 5.329, 2.2], [6.153, 0.0, 2.2], [7.692, 2.664, 2.2], [9.23, 5.329, 2.2], [6.153, 1.776, 2.831], [7.692, 4.441, 2.831], [9.23, 7.105, 2.831], [9.23, 1.776, 2.831], [10.768, 4.441, 2.831], [12.307, 7.105, 2.831], [3.077, 1.776, 2.831], [4.615, 4.441, 2.831], [6.153, 7.105, 2.831], [6.154, 1.778, 4.726], [7.69, 4.44, 4.722], [9.228, 7.105, 4.725], [9.23, 1.777, 4.718], [10.768, 4.442, 4.72], [12.309, 7.105, 4.725], [3.077, 1.778, 4.718], [4.618, 4.44, 4.722], [6.153, 7.1, 4.723], [7.696, 0.892, 5.345], [9.226, 3.554, 5.343], [10.769, 6.214, 5.342], [1.539, 0.884, 5.334], [3.08, 3.555, 5.343], [4.616, 6.211, 5.357], [4.61, 0.892, 5.345], [6.154, 3.555, 5.361], [7.69, 6.211, 5.356], [1.539, 0.871, 7.215], [9.223, 3.562, 7.232], [3.085, 3.562, 7.231], [7.695, 0.888, 7.238], [10.769, 6.222, 7.232], [4.614, 0.889, 7.236], [4.614, 6.21, 7.256], [7.694, 6.209, 7.255], [6.155, 3.558, 7.263], [1.539, 2.661, 7.796], [6.154, 0.005, 7.815], [4.622, 7.982, 7.851], [7.687, 7.982, 7.849], [7.693, 2.671, 7.877], [4.615, 2.672, 7.875], [9.242, 5.33, 7.876], [12.297, 5.329, 7.875], [6.155, 5.331, 7.907], [10.77, 2.662, 9.645], [6.156, 0.029, 9.707], [0.038, 0.022, 9.749], [3.043, 0.022, 9.747], [7.707, 2.599, 9.783], [4.604, 2.6, 9.778], [9.296, 5.349, 9.79], [12.247, 5.346, 9.789], [6.155, 5.369, 9.826], [7.699, 0.857, 10.346], [4.613, 0.86, 10.344], [1.542, 0.917, 10.388], [9.28, 3.531, 10.424], [3.03, 3.53, 10.422], [10.772, 6.312, 10.44], [7.735, 6.199, 10.475], [4.578, 6.194, 10.473], [6.156, 3.552, 10.498], [4.496, 4.207, 12.1], [7.818, 4.229, 12.097], [8.987, 7.415, 12.141], [12.539, 7.386, 12.128], [1.536, 2.382, 12.305], [10.76, 5.538, 13.971], [6.149, 5.892, 14.11], [3.887, 1.808, 14.144], [8.413, 1.803, 14.13], [6.166, 0.455, 15.806], [8.472, 4.45, 15.846], [1.541, 0.462, 15.809], [3.855, 4.463, 15.852], [13.073, 7.128, 17.476], [10.778, 3.128, 17.515], [8.484, 7.123, 17.466], [6.161, 3.101, 17.497], [3.853, 1.789, 19.181], [6.176, 5.801, 19.174], [8.496, 1.789, 19.184], [10.783, 5.798, 19.18], [6.17, 0.434, 20.876], [8.474, 4.474, 20.856], [1.553, 0.465, 20.858], [3.866, 4.471, 20.842], [10.789, 3.182, 22.525], [13.094, 7.123, 22.544], [6.16, 3.123, 22.459], [8.483, 7.113, 22.542]]}}, {"contact_face": "(111)", "contact_strains_percent": [-6.2, -6.2], "area_angstrom2": 57.4, "formula": "C63Er16Sb12Si63", "electron_barrier_eV": 2.07, "hole_barrier_eV": 0.84, "interface_energy_J_per_m2": 1.54, "rough_electron_barrier_at_the_opposite_face_eV": 1.62, "k_mesh": [4, 4, 1], "largest_force_eV_per_angstrom": 0.035, "relaxation_settled": true, "thickest_mixed_layer_angstrom": 0.0, "contact_atoms": 28, "contact_atoms_over_3.6_angstrom_from_the_semiconductors": 20, "structure_from_the_learned_potential": {"lattice_angstrom": [[6.153, 5.329, 0.0], [-7.692, 2.664, 0.0], [2.329, 1.344, 36.697]], "species": ["Sb", "Sb", "Sb", "Sb", "Er", "Er", "Er", "Er", "Si", "Si", "Si", "Si", "Si", "Si", "Si", "C", "C", "C", "C", "C", "C", "C", "Si", "Si", "Si", "Si", "Si", "Si", "Si", "C", "C", "C", "C", "C", "C", "C", "Si", "Si", "Si", "Si", "Si", "Si", "Si", "C", "C", "C", "C", "C", "C", "C", "Si", "Si", "Si", "Si", "Si", "Si", "Si", "C", "C", "C", "C", "C", "C", "C", "Si", "Si", "Si", "Si", "Si", "Si", "Si", "C", "C", "C", "C", "C", "C", "C", "Si", "Si", "Si", "Si", "Si", "Si", "Si", "C", "C", "C", "C", "C", "C", "C", "Si", "Si", "Si", "Si", "Si", "Si", "Si", "C", "C", "C", "C", "C", "C", "C", "Si", "Si", "Si", "Si", "Si", "Si", "Si", "C", "C", "C", "C", "C", "C", "C", "Si", "Si", "Si", "Si", "Si", "Si", "Si", "C", "C", "C", "C", "C", "C", "C", "Er", "Er", "Er", "Er", "Sb", "Sb", "Sb", "Sb", "Er", "Er", "Er", "Er", "Sb", "Sb", "Sb", "Sb", "Er", "Er", "Er", "Er"], "cartesian_positions_angstrom": [[3.798, 5.01, -14.819], [-0.099, 6.118, -14.817], [0.872, 2.185, -14.838], [-3.104, 3.548, -14.637], [-0.01, -0.004, -12.963], [3.169, 2.937, -12.833], [1.998, 6.622, -12.821], [-0.611, 3.748, -12.842], [1.534, 4.441, -10.504], [-0.018, 7.117, -10.436], [4.627, 4.455, -10.434], [0.003, 1.761, -10.434], [-4.618, 4.329, -10.336], [-1.634, 4.501, -10.338], [-2.976, 1.834, -10.334], [3.07, 3.522, -9.845], [1.57, 6.233, -9.847], [-0.028, 3.578, -9.841], [-1.545, 6.253, -9.726], [-6.179, 3.535, -9.721], [-1.507, 0.88, -9.723], [-3.076, 3.556, -9.649], [3.073, 3.546, -7.91], [-0.007, 3.562, -7.908], [1.547, 6.222, -7.91], [-6.165, 3.543, -7.85], [-1.543, 6.235, -7.853], [-1.522, 0.886, -7.851], [-3.076, 3.555, -7.805], [1.534, 2.672, -7.277], [3.074, 5.325, -7.278], [0.006, 5.333, -7.278], [-3.084, 5.343, -7.242], [-4.622, 2.654, -7.242], [-1.524, 2.667, -7.241], [-1.538, 7.995, -7.215], [-4.617, 2.659, -5.347], [-3.079, 5.337, -5.347], [-1.529, 2.666, -5.346], [0.005, 5.329, -5.363], [0.001, 0.0, -5.336], [1.539, 2.669, -5.362], [3.075, 5.327, -5.363], [-6.151, 3.557, -4.721], [3.074, 3.555, -4.724], [-3.075, 3.553, -4.724], [-1.534, 6.214, -4.72], [-1.542, 0.887, -4.72], [0.004, 3.556, -4.724], [1.54, 6.213, -4.724], [-6.153, 3.553, -2.831], [3.077, 3.553, -2.831], [-3.077, 3.553, -2.831], [-1.538, 6.217, -2.831], [-1.538, 0.888, -2.831], [0.0, 3.553, -2.831], [1.538, 6.217, -2.831], [0.0, 1.776, -2.204], [1.538, 4.441, -2.204], [-4.615, 4.441, -2.204], [4.615, 4.441, -2.204], [-3.077, 1.776, -2.204], [-1.538, 4.441, -2.204], [0.0, 7.105, -2.204], [0.0, 1.776, -0.317], [1.538, 4.441, -0.317], [-4.615, 4.441, -0.317], [4.615, 4.441, -0.317], [-3.077, 1.776, -0.317], [-1.538, 4.441, -0.317], [0.0, 7.105, -0.317], [-4.615, 2.664, 0.307], [-3.077, 5.329, 0.307], [-1.538, 2.664, 0.307], [0.0, 5.329, 0.307], [0.0, 0.0, 0.307], [1.538, 2.664, 0.307], [3.077, 5.329, 0.307], [-4.615, 2.664, 2.2], [-3.077, 5.329, 2.2], [-1.538, 2.664, 2.2], [0.0, 5.329, 2.2], [0.0, 0.0, 2.2], [1.538, 2.664, 2.2], [3.077, 5.329, 2.2], [0.0, 1.776, 2.831], [1.538, 4.441, 2.831], [-4.615, 4.441, 2.831], [4.615, 4.441, 2.831], [-3.077, 1.776, 2.831], [-1.538, 4.441, 2.831], [0.0, 7.105, 2.831], [0.001, 1.772, 4.721], [1.541, 4.438, 4.723], [-4.616, 4.441, 4.722], [4.613, 4.437, 4.722], [-3.079, 1.775, 4.721], [-1.537, 4.44, 4.721], [0.0, 7.102, 4.73], [-6.152, 3.555, 5.35], [3.077, 3.55, 5.355], [-3.075, 3.554, 5.342], [-1.543, 6.213, 5.351], [-1.542, 0.885, 5.341], [0.002, 3.547, 5.342], [1.542, 6.211, 5.351], [-1.539, 0.874, 7.23], [0.008, 3.554, 7.23], [-3.086, 3.554, 7.23], [3.077, 3.549, 7.254], [-6.15, 3.559, 7.248], [-1.55, 6.211, 7.248], [1.545, 6.204, 7.249], [-1.539, 2.66, 7.827], [-0.003, 0.002, 7.833], [-4.609, 2.659, 7.834], [-0.005, 5.32, 7.834], [1.54, 2.679, 7.884], [3.091, 5.313, 7.884], [-3.095, 5.317, 7.886], [-1.538, 2.66, 9.7], [0.033, 0.03, 9.736], [-0.046, 5.335, 9.738], [-4.602, 2.615, 9.737], [1.505, 2.686, 9.809], [3.112, 5.34, 9.81], [-3.08, 5.285, 9.813], [1.528, 6.199, 10.319], [-6.137, 3.547, 10.32], [-1.544, 6.229, 10.323], [-1.497, 0.898, 10.444], [-0.033, 3.578, 10.446], [-3.086, 3.504, 10.445], [3.077, 3.549, 10.574], [-5.017, 4.062, 12.27], [-2.534, 6.963, 12.273], [1.407, 4.993, 12.281], [-1.541, 2.673, 12.398], [0.008, 7.114, 14.116], [-2.946, 4.576, 14.314], [3.674, 5.833, 14.326], [0.81, 2.932, 14.316], [3.069, 3.554, 16.228], [-0.667, 4.904, 16.162], [-0.023, 0.797, 16.18], [-3.898, 2.318, 16.18], [-2.306, 6.613, 18.102], [1.556, 5.385, 18.102], [-5.417, 4.01, 18.144], [-1.512, 2.669, 18.052], [0.778, 3.194, 20.013], [-3.03, 4.382, 20.013], [3.869, 5.786, 19.966], [-0.06, 7.094, 20.034]]}, "structure_relaxed_in_r2scan": {"lattice_angstrom": [[6.153, 5.329, 0.0], [-7.692, 2.664, 0.0], [2.345, 1.353, 36.433]], "species": ["Sb", "Sb", "Sb", "Sb", "Er", "Er", "Er", "Er", "Si", "Si", "Si", "Si", "Si", "Si", "Si", "C", "C", "C", "C", "C", "C", "C", "Si", "Si", "Si", "Si", "Si", "Si", "Si", "C", "C", "C", "C", "C", "C", "C", "Si", "Si", "Si", "Si", "Si", "Si", "Si", "C", "C", "C", "C", "C", "C", "C", "Si", "Si", "Si", "Si", "Si", "Si", "Si", "C", "C", "C", "C", "C", "C", "C", "Si", "Si", "Si", "Si", "Si", "Si", "Si", "C", "C", "C", "C", "C", "C", "C", "Si", "Si", "Si", "Si", "Si", "Si", "Si", "C", "C", "C", "C", "C", "C", "C", "Si", "Si", "Si", "Si", "Si", "Si", "Si", "C", "C", "C", "C", "C", "C", "C", "Si", "Si", "Si", "Si", "Si", "Si", "Si", "C", "C", "C", "C", "C", "C", "C", "Si", "Si", "Si", "Si", "Si", "Si", "Si", "C", "C", "C", "C", "C", "C", "C", "Er", "Er", "Er", "Er", "Sb", "Sb", "Sb", "Sb", "Er", "Er", "Er", "Er", "Sb", "Sb", "Sb", "Sb", "Er", "Er", "Er", "Er"], "cartesian_positions_angstrom": [[3.799, 5.035, -14.738], [-0.128, 6.074, -14.723], [0.918, 2.177, -14.739], [-3.118, 3.548, -14.541], [-0.008, -0.017, -12.861], [3.235, 3.003, -12.735], [1.923, 6.641, -12.736], [-0.617, 3.636, -12.743], [1.535, 4.444, -10.504], [-0.022, 7.123, -10.439], [4.638, 4.458, -10.434], [-0.001, 1.746, -10.433], [-4.634, 4.315, -10.344], [-1.633, 4.533, -10.347], [-2.944, 1.823, -10.358], [3.071, 3.52, -9.856], [1.574, 6.235, -9.858], [-0.029, 3.573, -9.855], [-1.538, 6.257, -9.701], [-6.18, 3.538, -9.702], [-1.506, 0.874, -9.695], [-3.073, 3.555, -9.67], [3.076, 3.543, -7.916], [-0.009, 3.558, -7.915], [1.548, 6.222, -7.92], [-6.166, 3.546, -7.842], [-1.537, 6.234, -7.843], [-1.523, 0.88, -7.84], [-3.076, 3.553, -7.82], [1.533, 2.674, -7.274], [3.072, 5.321, -7.274], [0.011, 5.33, -7.275], [-3.083, 5.339, -7.24], [-4.619, 2.654, -7.241], [-1.527, 2.666, -7.239], [-1.536, 7.993, -7.2], [-4.617, 2.656, -5.349], [-3.082, 5.335, -5.348], [-1.53, 2.667, -5.348], [0.007, 5.326, -5.364], [0.0, -0.001, -5.331], [1.537, 2.67, -5.364], [3.072, 5.324, -5.364], [-6.151, 3.558, -4.719], [3.073, 3.554, -4.722], [-3.077, 3.552, -4.724], [-1.534, 6.212, -4.72], [-1.544, 0.888, -4.72], [0.004, 3.554, -4.722], [1.539, 6.213, -4.722], [-6.153, 3.553, -2.831], [3.077, 3.553, -2.831], [-3.077, 3.553, -2.831], [-1.538, 6.217, -2.831], [-1.538, 0.888, -2.831], [0.0, 3.553, -2.831], [1.538, 6.217, -2.831], [0.0, 1.776, -2.204], [1.538, 4.441, -2.204], [-4.615, 4.441, -2.204], [4.615, 4.441, -2.204], [-3.077, 1.776, -2.204], [-1.538, 4.441, -2.204], [0.0, 7.105, -2.204], [0.0, 1.776, -0.317], [1.538, 4.441, -0.317], [-4.615, 4.441, -0.317], [4.615, 4.441, -0.317], [-3.077, 1.776, -0.317], [-1.538, 4.441, -0.317], [0.0, 7.105, -0.317], [-4.615, 2.664, 0.307], [-3.077, 5.329, 0.307], [-1.538, 2.664, 0.307], [0.0, 5.329, 0.307], [0.0, 0.0, 0.307], [1.538, 2.664, 0.307], [3.077, 5.329, 0.307], [-4.615, 2.664, 2.2], [-3.077, 5.329, 2.2], [-1.538, 2.664, 2.2], [0.0, 5.329, 2.2], [0.0, 0.0, 2.2], [1.538, 2.664, 2.2], [3.077, 5.329, 2.2], [0.0, 1.776, 2.831], [1.538, 4.441, 2.831], [-4.615, 4.441, 2.831], [4.615, 4.441, 2.831], [-3.077, 1.776, 2.831], [-1.538, 4.441, 2.831], [0.0, 7.105, 2.831], [-0.0, 1.774, 4.721], [1.541, 4.44, 4.722], [-4.616, 4.443, 4.722], [4.614, 4.439, 4.722], [-3.079, 1.777, 4.721], [-1.537, 4.442, 4.721], [0.0, 7.105, 4.73], [-6.153, 3.558, 5.351], [3.076, 3.552, 5.355], [-3.074, 3.556, 5.343], [-1.543, 6.215, 5.351], [-1.543, 0.888, 5.343], [0.002, 3.549, 5.343], [1.542, 6.213, 5.352], [-1.537, 0.877, 7.231], [0.008, 3.559, 7.232], [-3.087, 3.557, 7.232], [3.077, 3.552, 7.253], [-6.149, 3.562, 7.249], [-1.549, 6.215, 7.249], [1.544, 6.208, 7.25], [-1.539, 2.664, 7.837], [-0.002, 0.006, 7.838], [-4.609, 2.663, 7.84], [-0.005, 5.323, 7.841], [1.541, 2.685, 7.887], [3.093, 5.316, 7.887], [-3.096, 5.32, 7.888], [-1.538, 2.665, 9.702], [0.036, 0.031, 9.731], [-0.046, 5.345, 9.736], [-4.607, 2.616, 9.734], [1.498, 2.677, 9.809], [3.11, 5.354, 9.809], [-3.07, 5.292, 9.811], [1.53, 6.208, 10.328], [-6.143, 3.548, 10.327], [-1.542, 6.23, 10.328], [-1.496, 0.904, 10.461], [-0.034, 3.581, 10.462], [-3.085, 3.511, 10.463], [3.076, 3.552, 10.605], [-4.924, 4.085, 12.166], [-2.568, 7.023, 12.193], [1.396, 4.895, 12.172], [-1.539, 2.663, 12.346], [0.016, 7.116, 14.058], [-2.936, 4.58, 14.28], [3.658, 5.83, 14.289], [0.803, 2.92, 14.286], [3.067, 3.551, 16.127], [-0.649, 4.906, 16.066], [-0.037, 0.768, 16.085], [-3.894, 2.349, 16.083], [-2.307, 6.594, 17.998], [1.57, 5.406, 17.986], [-5.425, 4.014, 18.035], [-1.482, 2.669, 17.947], [0.808, 3.231, 19.884], [-3.03, 4.337, 19.884], [3.875, 5.79, 19.839], [-0.079, 7.104, 19.898]]}}], "notes_on_the_results": {"notes": ["the search could add or remove atoms at the chemical potentials given, as if from a reservoir, and the interface energy includes what that gained; had the two crystals been their only source, with pure elements left over, the same cells would give 2.40 J/m², or less if those elements reacted in turn"]}, "run_times": ["structure search with the learned potential PET-MAD, 2 runs (154 to 200 atoms): 886 to 1,026 s each on 16 vCPUs (AMD EPYC).", "r²SCAN relaxation in our DFT code, 2 runs (154 to 200 atoms): 84 to 512 s each on 16 vCPUs (AMD EPYC, Intel Xeon).", "r²SCAN single point in our DFT code (200 atoms): 698 s on 16 vCPUs (AMD EPYC).", "r²SCAN single point in our DFT code (154 atoms): 269 s on 16 vCPUs (Intel Xeon)."]}